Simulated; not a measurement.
{"formula": "ZnMoTeO6", "space_group": "P2_12_12", "property": "Seebeck coefficient against doping and temperature", "of": {"carriers": "holes"}, "method": {"name": "Boltzmann equation at a constant relaxation time, on HSE06's bands with spin–orbit coupling, as our own script fitted them to its levels and r²SCAN's", "program": "The DFT code and BoltzTraP2 26.3.1", "known_error": "In our only tests with gaps over 1 eV in r²SCAN, on three oxides and TiCoSb, whose gaps reach 2.2 eV, it fell short of all 14 measured coefficients, typically by a third. Our checks add no k-points between the lines that a note describes, so a value can occasionally be off by several times what they show, above all where many bands cross near an edge, as in a supercell."}, "notes": ["Each mass is that of one parabolic band with as many holes and the same conductivity or Seebeck coefficient.", "The values without an axis are for grains of all orientations side by side.", "While one sign of carrier conducts, the coefficient depends on how the relaxation time changes with energy, and not on its length. The second set of values has scattering in proportion to the density of states, which in doped crystals missed measurements by more, nearly always falling short, and sometimes had the wrong sign.", "Doping only moves the Fermi level in the static crystal's bands, which is crude at 10²¹ per cm³. Phonon drag and polarons are left out, and whether the crystal can be so doped or so heated isn't calculated.", "The remaining notes are on the crystal's structure and ground state.", "In a wide-gap oxide of Ti, V, Nb, Ta, Mo or W, the gap in r²SCAN+rVV10 is typically 0 to 15% below the measured edge of absorption, by our tests."], "caution": "Some of these results are doubtful; see the notes after them.", "structure": {"cell": {"a": 5.019, "b": 5.241, "c": 8.812}, "sites": [["Zn", "2a", 0, 0, 0.0237], ["Mo", "2b", 0, 0.5, 0.6892], ["Te", "2b", 0, 0.5, 0.2478], ["O", "4c", 0.1523, 0.2845, 0.5721], ["O", "4c", 0.2238, 0.6745, 0.1072], ["O", "4c", 0.2367, 0.1772, 0.2068]], "relaxed_in": "r²SCAN+rVV10", "starting_structure": "a measured one from the Crystallography Open Database"}, "values": {"net_doping_per_cm3": [1e+18, 1e+19, 1e+20, 1e+21], "seebeck_coefficient_microvolt_per_K": {"300 K": [760, 562, 365, 180], "600 K": [826, 627, 429, 231], "900 K": [847, 649, 450, 250]}, "seebeck_coefficient_with_scattering_by_density_of_states_microvolt_per_K": {"300 K": [691, 493, 300, 139], "600 K": [818, 620, 423, 238], "900 K": [874, 675, 477, 283]}, "seebeck_coefficient_by_axis_microvolt_per_K": {"a": {"300 K": [768, 570, 374, 196], "600 K": [849, 650, 452, 255], "900 K": [871, 673, 474, 275]}, "b": {"300 K": [762, 564, 367, 181], "600 K": [831, 633, 435, 237], "900 K": [855, 657, 458, 259]}, "c": {"300 K": [755, 557, 360, 173], "600 K": [811, 613, 414, 215], "900 K": [827, 628, 430, 228]}}, "conductivity_over_relaxation_time_1e18_per_ohm_m_s": {"300 K": [0.0069, 0.069, 0.69, 6.5], "600 K": [0.0058, 0.058, 0.58, 5.6], "900 K": [0.0052, 0.051, 0.51, 5.0]}, "conductivity_over_relaxation_time_by_axis_1e18_per_ohm_m_s": {"a": {"300 K": [0.0034, 0.034, 0.33, 3.2], "600 K": [0.0032, 0.032, 0.32, 3.2], "900 K": [0.0032, 0.032, 0.32, 3.2]}, "b": {"300 K": [0.0078, 0.077, 0.77, 7.3], "600 K": [0.0067, 0.067, 0.67, 6.5], "900 K": [0.0061, 0.061, 0.61, 6.0]}, "c": {"300 K": [0.0097, 0.097, 0.96, 9.0], "600 K": [0.0076, 0.076, 0.75, 7.2], "900 K": [0.0061, 0.061, 0.61, 5.8]}}, "fermi_level_below_the_valence_band_top_eV": {"300 K": [-0.16, -0.1, -0.04, 0.03], "600 K": [-0.38, -0.26, -0.14, -0.01], "900 K": [-0.61, -0.44, -0.26, -0.07]}, "conductivity_mass_in_electron_masses": {"300 K": [4.1, 4.1, 4.1, 4.3], "600 K": [4.8, 4.8, 4.8, 5.0], "900 K": [5.5, 5.5, 5.5, 5.6]}, "seebeck_mass_in_electron_masses": {"300 K": [7.9, 7.9, 7.9, 8.0], "600 K": [6.6, 6.6, 6.5, 6.3], "900 K": [5.2, 5.2, 5.1, 4.9]}, "highest_power_factor_over_relaxation_time_1e10_W_per_m_K2_s": {"300 K": 21, "600 K": 30, "900 K": 31}, "doping_at_that_power_factor_per_cm3": {"300 K": 1e+21, "600 K": 1e+21, "900 K": 1e+21}, "seebeck_coefficient_at_that_power_factor_microvolt_per_K": {"300 K": 180, "600 K": 231, "900 K": 250}, "gap_of_these_bands_eV": 4.1}, "ground_state": {"method": "r²SCAN+rVV10", "program": "dft", "energy_above_hull_meV_per_atom": 13, "magnetic_order": "none"}, "notes_on_the_results": {"notes": ["The bands are r²SCAN's, corrected by a fit to HSE06's own levels at 50 k-points. Near the edges the fit misses a point that is left out of it by about 15 meV, on average.", "The bands have a gap of 4.10 eV, against a gap of 3.24 eV in r²SCAN with spin–orbit coupling.", "Within 0.3 eV of their top, the valence bands have maxima at a point near k = (0.38, 0.4, 0.5) (2 valleys, with one spin), at the zone-boundary point k = (0.5, 0.5, 0.5) (one valley, shared by 3 bands of one spin, 0.01 eV lower), at a point near k = (0.43, 0.01, 0.5) (2 valleys, 0.08 eV lower) and at the zone-boundary point k = (0.5, 0, 0) (one valley, 0.20 eV lower). Here k is in the reciprocal axes of the conventional cell. Valleys with a barrier of under 15 meV between them count as one. Where the coupling parts the spins, a valley that is named for a point may lie beside it. Where two bands cross, the interpolation can make the crossing look like a valley.", "The sums count the calculated bands' states within 1.2 eV of the band edges, with BoltzTraP2's limit on the Fermi function's argument (fd._FD_XMAX) set to 60. For the second set, our script finds the mean squared velocity at each energy in bins of 0.005 meV, on up to eight randomly shifted k-meshes.", "BoltzTraP2 interpolated the bands from 538 k-points that symmetry leaves distinct, and misses further points near the edges by about 1 meV. The crystal's lattice planes lie up to 8.8 Å apart, so each k-point near a band edge was put on a line of 12 across the zone, at right angles to those planes. As a check, the sums were repeated with lines of half as many, and with a Fourier series that is smoother from one line to the next, each time with other random shifts. That changes the given tables of Seebeck coefficients and conductivities by 2% or less, with a coefficient's size taken as at least 86 μV/K and at most 500.", "The highest power factor is sought among the dopings of 10¹⁷ to 10²¹ per cm³ that give the coefficient the carriers' own sign, and leave the Fermi level within 0.5 eV of the gap. At 300, 600 and 900 K it is still rising at one of those limits."]}, "run_times": {"this_property": ["r²SCAN single point, 2 runs (18 atoms): 11 s (48 k-points) and 30 s (150 k-points) on 4 vCPUs (Intel Xeon 6975P-C).", "r²SCAN single point with band energies (18 atoms, 48 k-points, bands at 71 k-points): 10 s on 16 vCPUs (AMD EPYC).", "r²SCAN single point with band energies, 2 runs (18 atoms, 48 k-points): 12 s (bands at 17 k-points) and 40 s (bands at 46 k-points) on 4 vCPUs (Intel Xeon).", "r²SCAN+SOC single point with band energies, 10 runs (18 atoms, 48 k-points): from 22 s (bands at 8 k-points) to 2.3 min (bands at 83 k-points) on 16 vCPUs, summing to 12 min.", "Gaussian-process model of a hybrid's correction to the bands, 4 runs: 2 to 4 s each on 4 vCPUs (Intel Xeon), summing to 11 s.", "HSE06+SOC single point with band energies, 3 runs (18 atoms, 18 k-points, light settings): from 4.5 min (bands at 12 k-points) to 6.6 min (bands at 18 k-points) on 16 vCPUs (AMD EPYC), summing to 17 min.", "BoltzTraP2, band interpolation and Boltzmann transport, 3 runs (18 atoms, 26 bands): from 42 s (538 irreducible k-points) to 50 s (319 irreducible k-points) on 4 vCPUs (AMD EPYC), summing to 2.4 min.", "BoltzTraP2, band interpolation and search for valleys (18 atoms, 26 bands, 211 irreducible k-points): 4 s on 4 vCPUs (AMD EPYC).", "Together these used 8.1 vCPU-hours."]}}